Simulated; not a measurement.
{"formula": "Ba2Zn2F9", "space_group": "Pnma", "property": "orbital make-up of the electronic states", "method": {"name": "r²SCAN, with Löwdin's projections of the states", "program": "our DFT code", "known_error": "In our tests on 61 crystals, our DFT code and VASP agreed within 0.05 eV on a centre and 1 point on a share nine times in ten, but another choice of orbitals often changes a share by 10 to 60% of itself, and typically moves a centre by 0.1 eV, or by 0.3 for an early metal's d and 0.7 for a metal's p."}, "notes": ["Our DFT code projects the states on free atoms' orbitals, made orthogonal by Löwdin's method, and our own script averages over energy, so counts and shares are approximate.", "A shell's centre is the mean energy of the middle 80% of its filled states, over all its element's atoms, and its marks are the means around their 10% and 90% points. Its count includes its share of the bonds, so a formally empty shell has one too.", "What a shell has below the lowest energy that is counted, as in the 2s bands of N, O and F, is left out, so its count can be short.", "In our tests against measurement (in arXiv:1505.05245 and arXiv:2007.11150), r²SCAN put the d states of Zn and Cd 1.6 to 3.2 eV too high.", "Energies are from the Fermi level, and states are counted down to −12 eV, or −17 for Ba 5p and Zn 3d. A shell may have gaps between its marks, so its centre is a mean and needn't be a level. Weight in a distant band can pull a mark far out, and the centre too.", "Densities of states are of both spins, and are converged to about 5%, except beside narrow peaks and in dips. Those at the Fermi level are averaged over about 0.1 eV, so beside a steep edge they take in its tail.", "The rest of the states lies in shells that aren't named, such as most elements' outer s, or in no orbital, as between the atoms. Most metals' empty p shells aren't projected on, so their neighbours' counts and shares take in part of that weight.", "The empty d shell of Ba is projected on for the shares, and not for the counts.", "The d shell of Ba is wide enough to take in part of the neighbours' states, so its weight at the Fermi level can be too high.", "These states are calculated without spin–orbit coupling, which would split Ba 5p.", "The remaining notes are on the crystal's structure and ground state.", "Without a U, r²SCAN can turn an insulating oxide or halide with moments into a metal.", "r²SCAN can give a metal moments that are too large, or that the real one lacks, and can choose the wrong order."], "caution": "The crystal's structure or ground state is in some doubt; see the notes after the results.", "structure": {"cell": {"a": 17.663, "b": 5.625, "c": 7.405}, "sites": [["Ba", "4c", 0.0373, 0.25, 0.2205], ["Ba", "4c", 0.2817, 0.25, 0.4404], ["Zn", "4c", 0.0848, 0.25, 0.7392], ["Zn", "4c", 0.3708, 0.25, 0.9136], ["F", "4c", 0.1917, 0.25, 0.731], ["F", "4c", 0.2855, 0.25, 0.0722], ["F", "4c", 0.4705, 0.25, 0.7641], ["F", "8d", 0.0756, 0.5013, 0.5525], ["F", "8d", 0.0808, 0.0004, 0.9229], ["F", "8d", 0.1672, 0.501, 0.2588]], "relaxed_in": "r²SCAN", "starting_structure": "a guess, made by putting other elements into another crystal's structure, and relaxing or resizing it with learned potentials"}, "values": {"filled_shells": {"Ba 5p": {"electrons_per_atom": 6.0, "centre_eV": -9.19, "lower_mark_eV": -9.3, "upper_mark_eV": -8.2}, "Zn 3d": {"electrons_per_atom": 9.8, "centre_eV": -4.05, "lower_mark_eV": -5.3, "upper_mark_eV": -1.3}, "F 2p": {"electrons_per_atom": 5.8, "centre_eV": -2.18, "lower_mark_eV": -4.6, "upper_mark_eV": -0.9}}, "states_at_the_fermi_level_per_eV_per_atom": 0.28, "mean_states_per_eV_per_atom_in_ranges_from_the_fermi_level": {"−1.5 to 0 eV": 0.95, "−0.3 to 0 eV": 0.21, "0 to 0.3 eV": 0.25, "0 to 1.5 eV": 0.05}, "shares_at_the_fermi_level_percent": {"F 2p": 68, "Zn 3d": 31, "the rest": 1}, "states_at_the_fermi_level_per_eV_per_atom_of_its_element": {"Ba 5d": 0.009, "Zn 3d": 0.56, "F 2p": 0.28}}, "ground_state": {"method": "r²SCAN", "program": "our DFT code", "energy_above_hull_meV_per_atom": 0, "magnetic_order": "ferromagnetic", "kind_of_order_is_decided_in_this_method": false}, "notes_on_the_results": {"notes": ["Within 1.5 eV of the Fermi level the density of states, per eV and atom and averaged over about 0.1 eV, is highest (1.87) at −1.40 eV. It stays above half of that from −2.38 to −0.78 eV. Within 1.5 eV of the Fermi level it is lowest (0.000) at the upper end of that range.", "The remaining notes are on the crystal's structure and ground state.", "The magnetic order is undecided, since the lowest states are too close to rank with confidence.", "The ground state's Fermi level lies about 0.2 eV below a gap of about 6.3 eV, with 4 holes between them for every 52 atoms."]}, "run_times": {"this_property": ["Our DFT code, r²SCAN single point with density of states, 2 runs (52 atoms, 105 k-points, 432-point k-mesh for the density of states, spin-polarised): 6.1 to 6.8 min each on 16 vCPUs (AMD EPYC).", "Of these, the runs added for the analysis of the shells used 1.8 vCPU-hours.", "Of these, the runs added for the analysis of the Fermi level used 98 vCPU-minutes."]}}